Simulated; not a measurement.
{"series": "A molecule breaks one of a surface atom's bonds (the etchant: Cl₂; the proton's relay: none; the surface: Si(111), with one Cl on each top Si atom; the site: 1; the atom's end groups at first: Cl; the kind of bond: one to the solid; the earlier steps' gas: Cl₂)", "what_changes": "the number of earlier steps on that atom", "about": "These values are gathered from the members' own records, and the series may have further members that aren't given here. A pair of members is compared in the methods that have both. The methods disagree on it if two put it in opposite orders, each by more than any stated margin, and it's otherwise too close to tell if one is within that margin. Signs are counted likewise. A percentage is null where the mean size is within the margin. Agreement between methods doesn't show that they're right.", "quantities": [{"quantity": "the adsorption energy, in eV", "methods_and_checks": ["Plane-wave PAW DFT on slabs in the DFT code, with no zero-point terms. A learned potential proposed the structures, r²SCAN+rVV10 converged them, and any other method is a single point on those. Where 17 saddles from the same search were set against experiments, mostly for small molecules on silicon and metals, r²SCAN+rVV10's energy from the gas was off by 0.38 eV on average (70% of their mean size), and too low in 16. Against seven measured activation energies of eliminations from silanes, halodisilanes and germanes in the gas, r²SCAN+rVV10 with zero-point terms was off by 0.18 eV on average (8%), and missed our mark on the changes between like reactions (0.28 eV off, or about 100% of their mean size). On those molecules ωB97M-V (7%) and CCSD(T) (5%) met our marks. The highest step of one atom's removal didn't predict the measured activation energies of eight whole etches of Si and SiO₂, and missed our mark. Three of those, all by halogens or their atoms, had a stage for which no path to a stable product was found, and the other five were off by 0.8 eV on average (about 80%). RPBE has no dispersion term, so can put a state that dispersion binds, as it does a large adsorbed molecule, far too high. The methods' agreement is therefore also counted without it."], "members": [{"member": "0, (*Si)₃SiCl, bond to *Si (a back bond)", "note": "Its own record lists a doubt. A search for the etchant's first reaction there has a record of its own. In its product one of the etchant's halogens bridges two atoms.", "r²SCAN+rVV10": -0.17, "HSE06-D3(BJ)": -0.18, "rev-vdW-DF2": -0.15, "RPBE": 0.11, "ωB97M-V": -0.18}, {"member": "1, (*Si)₂SiCl₂, bond to *Si (a back bond)", "note": "Its own record lists a doubt. One of its states has partly filled levels, and so no true spin state. In the surface before the step Cl74 lies 2.2 Å under Si46, where it may not get directly from the gas. Its layer is crowded, and the value includes that strain or its relief.", "r²SCAN+rVV10": -0.2, "HSE06-D3(BJ)": -0.2, "rev-vdW-DF2": -0.2, "RPBE": 0.09}], "agreement": {"margin": 0.03, "all methods but RPBE": {"on_each_member's_sign": {"agree": 2, "disagree": 0}, "on_each_pair's_order": {"agree": 0, "disagree": 0, "too_close_to_tell": 1}}, "all methods": {"on_each_member's_sign": {"agree": 0, "disagree": 2}, "on_each_pair's_order": {"agree": 0, "disagree": 0, "too_close_to_tell": 1}}, "HSE06-D3(BJ) against r²SCAN+rVV10": {"on_each_member's_sign": {"agree": 2, "disagree": 0}, "on_each_pair's_order": {"agree": 0, "disagree": 0, "too_close_to_tell": 1}, "mean_difference": -0.005, "mean_absolute_difference_as_percent_of_the_mean_size": 2.7, "mean_absolute_difference_in_changes_between_members_as_percent_of_their_mean_size": null}, "rev-vdW-DF2 against r²SCAN+rVV10": {"on_each_member's_sign": {"agree": 2, "disagree": 0}, "on_each_pair's_order": {"agree": 0, "disagree": 0, "too_close_to_tell": 1}, "mean_difference": 0.01, "mean_absolute_difference_as_percent_of_the_mean_size": 5.4, "mean_absolute_difference_in_changes_between_members_as_percent_of_their_mean_size": null}, "RPBE against r²SCAN+rVV10": {"on_each_member's_sign": {"agree": 0, "disagree": 2}, "on_each_pair's_order": {"agree": 0, "disagree": 0, "too_close_to_tell": 1}, "mean_difference": 0.285, "mean_absolute_difference_as_percent_of_the_mean_size": 154.1, "mean_absolute_difference_in_changes_between_members_as_percent_of_their_mean_size": null}}}]}